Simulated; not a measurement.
{"formula": "Ti2VCl6", "space_group": "C2/m", "property": "band gap", "method": {"name": "HSE06, without phonons or spin–orbit coupling", "program": "dft", "known_error": "In our tests on 44 magnetic insulators of 3d metals, HSE06 missed the measured gap, mostly an edge of absorption, by 0.7 eV on average, and was usually too wide."}, "notes": ["Whether the gap is direct is judged in the zone of the magnetic cell, which is twice as large as the crystal's primitive cell and folds its bands.", "Excitations within a partly filled d shell can absorb light far below this gap.", "The remaining notes are on the crystal's structure and ground state.", "r²SCAN+U+rVV10 can choose the wrong magnetic order, or give one to a crystal that really has none."], "caution": "The crystal's structure or ground state is in some doubt; see the notes after the results.", "structure": {"cell": {"a": 13.153, "b": 3.684, "c": 8.611, "beta": 104.17}, "sites": [["Ti", "4i", 0.3338, 0, 0.6689], ["V", "2a", 0, 0, 0], ["Cl", "4i", 0.0285, 0, 0.2975], ["Cl", "4i", 0.3033, 0, 0.3635], ["Cl", "4i", 0.3679, 0, 0.9745]], "relaxed_in": "r²SCAN+U+rVV10 (U = 1.4 eV on Ti and 1 eV on V)", "starting_structure": "a calculated one from the Alexandria database"}, "values": {"band_gap_eV": 2.67, "gap_type": "indirect", "least_direct_gap_eV": 2.78, "sizes_of_the_largest_moments_within_atomic_spheres_μB": {"V": 2.49, "Ti": 1.53}}, "ground_state": {"method": "r²SCAN+U+rVV10", "program": "dft", "energy_above_hull_meV_per_atom": 1, "band_gap_eV": 2.1, "magnetic_order": "antiferromagnetic"}, "notes_on_the_results": {"notes": ["The remaining notes are on the crystal's structure and ground state.", "The crystal's relaxation moved far from the starting structure."]}, "run_times": {"this_property": ["HSE06 single point with band energies (18 atoms, 24 k-points, bands at 6 k-points, spin-polarised): 66 s on 16 vCPUs (Intel Xeon)."]}}